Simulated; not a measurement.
{"formula": "Ba3Pd4Sn4", "space_group": "Immm", "property": "orbital make-up of the electronic states", "method": {"name": "r²SCAN, with Löwdin's projections of the states", "program": "our DFT code", "known_error": "In our tests on 61 crystals, our DFT code and VASP agreed within 0.05 eV on a centre and 1 point on a share nine times in ten, but another choice of orbitals often changes a share by 10 to 60% of itself, and typically moves a centre by 0.1 eV, or by 0.3 for an early metal's d and 0.7 for a metal's p."}, "notes": ["Our DFT code projects the states on free atoms' orbitals, made orthogonal by Löwdin's method, and our own script averages over energy, so counts and shares are approximate.", "A shell's centre is the mean energy of the middle 80% of its filled states, over all its element's atoms, and its marks are the means around their 10% and 90% points. Its count includes its share of the bonds, so a formally empty shell has one too.", "Energies are from the Fermi level, and states are counted down to −12 eV, or −17 for Ba 5p, Sn 5s and Sn 5p. A shell may have gaps between its marks, so its centre is a mean and needn't be a level. Weight in a distant band can pull a mark far out, and the centre too.", "Densities of states are of both spins, and are converged to about 5%, except beside narrow peaks and in dips. Those at the Fermi level are averaged over about 0.1 eV, so beside a steep edge they take in its tail.", "The rest of the states lies in shells that aren't named, such as most elements' outer s, or in no orbital, as between the atoms. Most metals' empty p shells aren't projected on, so their neighbours' counts and shares take in part of that weight.", "The empty d shell of Ba is projected on for the shares, and not for the counts.", "The d shell of Ba is wide enough to take in part of the neighbours' states, so its weight at the Fermi level can be too high.", "These states are calculated without spin–orbit coupling, which would split Ba 5p and Sn 5p."], "values": {"filled_shells": {"Ba 5p": {"electrons_per_atom": 6.0, "centre_eV": -13.52, "lower_mark_eV": -13.7, "upper_mark_eV": -13.0}, "Pd 4d": {"electrons_per_atom": 9.4, "centre_eV": -2.89, "lower_mark_eV": -3.9, "upper_mark_eV": -1.7}, "Sn 5s": {"electrons_per_atom": 1.6, "centre_eV": -7.14, "lower_mark_eV": -8.8, "upper_mark_eV": -2.3}, "Sn 5p": {"electrons_per_atom": 3.0, "centre_eV": -2.21, "lower_mark_eV": -5.4, "upper_mark_eV": -0.3}}, "states_at_the_fermi_level_per_eV_per_atom": 0.58, "mean_states_per_eV_per_atom_in_ranges_from_the_fermi_level": {"−1.5 to 0 eV": 0.59, "−0.3 to 0 eV": 0.62, "0 to 0.3 eV": 0.6, "0 to 1.5 eV": 0.51}, "shares_at_the_fermi_level_percent": {"Sn 5p": 50, "Ba 5d": 22, "Pd 4d": 17, "Sn 5s": 3, "the rest": 8}, "states_at_the_fermi_level_per_eV_per_atom_of_its_element": {"Ba 5d": 0.48, "Pd 4d": 0.27, "Sn 5s": 0.045, "Sn 5p": 0.81}}, "structure": {"cell": {"a": 4.694, "b": 4.78, "c": 27.048}, "sites": [["Ba", "2a", 0, 0, 0], ["Ba", "4j", 0.5, 0, 0.1457], ["Pd", "4i", 0, 0, 0.4494], ["Pd", "4j", 0.5, 0, 0.3012], ["Sn", "4i", 0, 0, 0.2496], ["Sn", "4j", 0.5, 0, 0.4009]], "relaxed_in": "r²SCAN", "starting_structure": "a calculated one from the Alexandria database"}, "ground_state": {"method": "r²SCAN", "program": "our DFT code", "energy_above_hull_meV_per_atom": 92, "magnetic_order": "none"}, "notes_on_the_results": {"notes": ["Within 1.5 eV of the Fermi level the density of states, per eV and atom and averaged over about 0.1 eV, is highest (0.64) at −0.15 eV. Within 1.5 eV of the Fermi level it is lowest (0.44) at the upper end of that range."]}, "run_times": {"this_property": ["Our DFT code, r²SCAN single point with density of states, 2 runs (11 atoms, 8×8×8 k-mesh, 14×14×14 k-mesh for the density of states): 72 s to 2.6 min each on 16 vCPUs.", "Of these, the runs added for the analysis of the shells (methods run: r²SCAN) used 19 vCPU-minutes.", "Of these, the runs added for the analysis of the Fermi level (methods run: r²SCAN) used 42 vCPU-minutes.", "A calculation may also rest on runs that weren't added for it."]}}